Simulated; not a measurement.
{"formula": "CaCo4Zn8", "space_group": "I4/mmm", "property": "magnetic ground state among collinear orders", "method": {"name": "r²SCAN", "program": "dft", "known_error": "On metals of V to Ni other than oxides and halides in our tests, it told rightly whether a magnet has a net moment or is an antiferromagnet in 82 of 96, made strong magnets' net moments 14% too large on average, and gave moments to 13 of 22 that have no magnetic order. Its competing phases and elements may have used any of our builds. Put on one zero, their energies agreed within 0.13 meV per atom in nine of ten, but about one magnetic run in fifty ended in another state."}, "notes": ["The moments are spins alone, and a site's is that within a sphere whose radius is about 0.4 of its atom's shortest bond.", "The polarisation is averaged over about 0.1 eV.", "Moments that are too large can reverse the polarisation's sign, as they do in iron.", "r²SCAN puts the magnetic metals Cr, Fe and Co too low in energy beside many of their compounds, so one that has been made can seem unstable, most of all where that element is among its competing phases.", "In our tests r²SCAN made most magnetic metals' net moments too large, a few by over half. A weak moment can be several times too large, and even a large one may not be real."], "caution": "Some of these results are doubtful; see the notes after them.", "values": {"magnetic_order": "ferromagnetic", "kind_of_order_is_decided_in_this_method": true, "net_moment_μB_per_formula_unit": 5.5, "magnetisation_T": 0.35, "site_moments_μB": {"Co": 1.53}, "spin_polarisation_at_fermi_level_percent": 17, "list_of_orders": [{"order": "parallel spins", "energy_meV_per_magnetic_atom": 0}, {"order": "spins opposed in none of the Co–Co pairs at 2.44 Å, half at 4.33 Å and all at 6.13 Å", "energy_meV_per_magnetic_atom": 9.5}, {"order": "spins opposed in none of the Co–Co pairs at 2.44 Å, half at 4.33 Å and half at 6.13 Å", "energy_meV_per_magnetic_atom": 16.1}, {"order": "spins opposed in none of the Co–Co pairs at 2.44 Å, all at 4.33 Å and none at 6.13 Å", "energy_meV_per_magnetic_atom": 58}, {"order": "spins opposed in all of the Co–Co pairs at 2.44 Å, none at 4.33 Å and none at 6.13 Å", "energy_meV_per_magnetic_atom": 252}]}, "structure": {"cell": {"a": 8.668, "c": 4.882}, "sites": [["Ca", "2a", 0, 0, 0], ["Co", "8f", 0.25, 0.25, 0.25], ["Zn", "8i", 0.3367, 0, 0], ["Zn", "8j", 0.2704, 0.5, 0]], "relaxed_in": "r²SCAN", "starting_structure": "a calculated one from the Alexandria database"}, "ground_state": {"method": "r²SCAN", "program": "dft", "energy_above_hull_meV_per_atom": 29}, "notes_on_the_results": {"notes": ["By their coarse meshes of k-points, the list's energies can be several meV off.", "This is the lowest state found from 11 collinear starts. The list's distances and energies, per Co, are from rougher runs with fewer k-points, on the structure relaxed from parallel spins. With the two compared states relaxed and with the full k-points, the best other state lies 9.4 meV per Co higher. The list leaves out further states, from +134 up."]}}